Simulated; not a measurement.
{"series": "dissociative adsorption, as the crystal changes (reaction: NH₂N(CH₃)₂(g) → NH₂* + N(CH₃)₂*; face: (110); cover of the other sites: none; site: two bonded surface atoms)", "what_changes": "the crystal", "about": "These values are gathered from the members' own records, and the series may have further members that aren't given here. A pair of members is compared in the methods that have both. The methods disagree on it if two put it in opposite orders, each by more than any stated margin, and it's otherwise too close to tell if one is within that margin. Signs are counted likewise. A percentage is null where the mean size is within the margin. Agreement between methods doesn't show that they're right.", "quantities": [{"quantity": "the barrier from the lowest earlier minimum on the surface to the saddle, in eV", "methods_and_checks": ["Plane-wave PAW DFT on slabs in the DFT code, with no zero-point terms. A learned potential proposed the structures, r²SCAN+rVV10 converged them, and any other method is a single point on those. This sort of step missed our check against measurements. Against 3 measured activation energies of hydrides' and HCl's sticking on Si(001) and Ge(001), with zero-point terms added and the lowest of our mechanisms for each, r²SCAN+rVV10 was off by 0.33 eV on average (98% of their mean size), and too low in each. On the same structures the error was 0.26 eV (77%) in HSE06-D3(BJ), 0.21 eV (62%) in rev-vdW-DF2, 0.19 eV (57%) in RPBE. An apparent activation energy of sticking is only a rough measure of the saddle's energy from the gas. RPBE has no dispersion term, so can put a state that dispersion binds, as it does a large adsorbed molecule, far too high. The methods' agreement is therefore also counted without it."], "members": [{"member": "GaAs, at two bonded surface atoms (bare Ga and bare As)", "note": "Its own record lists a doubt. Its reaction energy is for the product in which NH₂ goes to the Ga atom and N(CH₃)₂ to the As atom, and its other values are for a path on which NH₂ goes to the As atom and N(CH₃)₂ to the Ga atom.", "r²SCAN+rVV10": 1.47, "HSE06-D3(BJ)": 1.95, "rev-vdW-DF2": 1.34, "RPBE": 1.63}, {"member": "GaSb, at two bonded surface atoms (bare Ga and bare Sb)", "note": "Its own record lists a doubt.", "r²SCAN+rVV10": 1.43, "HSE06-D3(BJ)": 1.85, "rev-vdW-DF2": 1.3, "RPBE": 1.6}, {"member": "InAs, at two bonded surface atoms (bare In and bare As)", "note": "Its value was withheld."}], "agreement": {"margin": 0.03, "all methods but RPBE": {"on_each_member's_sign": {"agree": 2, "disagree": 0}, "on_each_pair's_order": {"agree": 1, "disagree": 0}}, "all methods": {"on_each_member's_sign": {"agree": 2, "disagree": 0}, "on_each_pair's_order": {"agree": 0, "disagree": 0, "too_close_to_tell": 1}}, "HSE06-D3(BJ) against r²SCAN+rVV10": {"on_each_member's_sign": {"agree": 2, "disagree": 0}, "on_each_pair's_order": {"agree": 1, "disagree": 0}, "mean_difference": 0.45, "mean_absolute_difference_as_percent_of_the_mean_size": 31.0, "mean_absolute_difference_in_changes_between_members_as_percent_of_their_mean_size": 150.0}, "rev-vdW-DF2 against r²SCAN+rVV10": {"on_each_member's_sign": {"agree": 2, "disagree": 0}, "on_each_pair's_order": {"agree": 1, "disagree": 0}, "mean_difference": -0.13, "mean_absolute_difference_as_percent_of_the_mean_size": 9.0, "mean_absolute_difference_in_changes_between_members_as_percent_of_their_mean_size": 0.0}, "RPBE against r²SCAN+rVV10": {"on_each_member's_sign": {"agree": 2, "disagree": 0}, "on_each_pair's_order": {"agree": 0, "disagree": 0, "too_close_to_tell": 1}, "mean_difference": 0.165, "mean_absolute_difference_as_percent_of_the_mean_size": 11.4, "mean_absolute_difference_in_changes_between_members_as_percent_of_their_mean_size": 25.0}}}, {"quantity": "the largest rise on the whole way from the reactants to the products, any desorption included, in eV", "methods_and_checks": ["Plane-wave PAW DFT on slabs in the DFT code, with no zero-point terms. A learned potential proposed the structures, r²SCAN+rVV10 converged them, and any other method is a single point on those. This sort of step missed our check against measurements. Against 3 measured activation energies of hydrides' and HCl's sticking on Si(001) and Ge(001), with zero-point terms added and the lowest of our mechanisms for each, r²SCAN+rVV10 was off by 0.33 eV on average (98% of their mean size), and too low in each. On the same structures the error was 0.26 eV (77%) in HSE06-D3(BJ), 0.21 eV (62%) in rev-vdW-DF2, 0.19 eV (57%) in RPBE. An apparent activation energy of sticking is only a rough measure of the saddle's energy from the gas. RPBE has no dispersion term, so can put a state that dispersion binds, as it does a large adsorbed molecule, far too high. The methods' agreement is therefore also counted without it."], "members": [{"member": "GaAs, at two bonded surface atoms (bare Ga and bare As)", "note": "Its own record lists a doubt. Its reaction energy is for the product in which NH₂ goes to the Ga atom and N(CH₃)₂ to the As atom, and its other values are for a path on which NH₂ goes to the As atom and N(CH₃)₂ to the Ga atom.", "r²SCAN+rVV10": 1.47, "HSE06-D3(BJ)": 1.95, "rev-vdW-DF2": 1.34, "RPBE": 1.63}, {"member": "GaSb, at two bonded surface atoms (bare Ga and bare Sb)", "note": "Its own record lists a doubt.", "r²SCAN+rVV10": 1.43, "HSE06-D3(BJ)": 1.85, "rev-vdW-DF2": 1.3, "RPBE": 1.6}, {"member": "InAs, at two bonded surface atoms (bare In and bare As)", "note": "Its value was withheld."}], "agreement": {"margin": 0.03, "all methods but RPBE": {"on_each_member's_sign": {"agree": 2, "disagree": 0}, "on_each_pair's_order": {"agree": 1, "disagree": 0}}, "all methods": {"on_each_member's_sign": {"agree": 2, "disagree": 0}, "on_each_pair's_order": {"agree": 0, "disagree": 0, "too_close_to_tell": 1}}, "HSE06-D3(BJ) against r²SCAN+rVV10": {"on_each_member's_sign": {"agree": 2, "disagree": 0}, "on_each_pair's_order": {"agree": 1, "disagree": 0}, "mean_difference": 0.45, "mean_absolute_difference_as_percent_of_the_mean_size": 31.0, "mean_absolute_difference_in_changes_between_members_as_percent_of_their_mean_size": 150.0}, "rev-vdW-DF2 against r²SCAN+rVV10": {"on_each_member's_sign": {"agree": 2, "disagree": 0}, "on_each_pair's_order": {"agree": 1, "disagree": 0}, "mean_difference": -0.13, "mean_absolute_difference_as_percent_of_the_mean_size": 9.0, "mean_absolute_difference_in_changes_between_members_as_percent_of_their_mean_size": 0.0}, "RPBE against r²SCAN+rVV10": {"on_each_member's_sign": {"agree": 2, "disagree": 0}, "on_each_pair's_order": {"agree": 0, "disagree": 0, "too_close_to_tell": 1}, "mean_difference": 0.165, "mean_absolute_difference_as_percent_of_the_mean_size": 11.4, "mean_absolute_difference_in_changes_between_members_as_percent_of_their_mean_size": 25.0}}}, {"quantity": "the saddle's energy from the gas, in eV", "methods_and_checks": ["Plane-wave PAW DFT on slabs in the DFT code, with no zero-point terms. A learned potential proposed the structures, r²SCAN+rVV10 converged them, and any other method is a single point on those. This sort of step missed our check against measurements. Against 3 measured activation energies of hydrides' and HCl's sticking on Si(001) and Ge(001), with zero-point terms added and the lowest of our mechanisms for each, r²SCAN+rVV10 was off by 0.33 eV on average (98% of their mean size), and too low in each. On the same structures the error was 0.26 eV (77%) in HSE06-D3(BJ), 0.21 eV (62%) in rev-vdW-DF2, 0.19 eV (57%) in RPBE. An apparent activation energy of sticking is only a rough measure of the saddle's energy from the gas. RPBE has no dispersion term, so can put a state that dispersion binds, as it does a large adsorbed molecule, far too high. The methods' agreement is therefore also counted without it."], "members": [{"member": "GaAs, at two bonded surface atoms (bare Ga and bare As)", "note": "Its own record lists a doubt. Its reaction energy is for the product in which NH₂ goes to the Ga atom and N(CH₃)₂ to the As atom, and its other values are for a path on which NH₂ goes to the As atom and N(CH₃)₂ to the Ga atom.", "r²SCAN+rVV10": -0.01, "HSE06-D3(BJ)": 0.44, "rev-vdW-DF2": 0.1, "RPBE": 1.11}, {"member": "GaSb, at two bonded surface atoms (bare Ga and bare Sb)", "note": "Its own record lists a doubt.", "r²SCAN+rVV10": 0.08, "HSE06-D3(BJ)": 0.44, "rev-vdW-DF2": 0.17, "RPBE": 1.15}, {"member": "InAs, at two bonded surface atoms (bare In and bare As)", "note": "Its value was withheld."}], "agreement": {"margin": 0.03, "all methods but RPBE": {"on_each_member's_sign": {"agree": 1, "disagree": 0, "too_close_to_tell": 1}, "on_each_pair's_order": {"agree": 0, "disagree": 0, "too_close_to_tell": 1}}, "all methods": {"on_each_member's_sign": {"agree": 1, "disagree": 0, "too_close_to_tell": 1}, "on_each_pair's_order": {"agree": 0, "disagree": 0, "too_close_to_tell": 1}}, "HSE06-D3(BJ) against r²SCAN+rVV10": {"on_each_member's_sign": {"agree": 1, "disagree": 0, "too_close_to_tell": 1}, "on_each_pair's_order": {"agree": 0, "disagree": 0, "too_close_to_tell": 1}, "mean_difference": 0.405, "mean_absolute_difference_as_percent_of_the_mean_size": 900.0, "mean_absolute_difference_in_changes_between_members_as_percent_of_their_mean_size": 100.0}, "rev-vdW-DF2 against r²SCAN+rVV10": {"on_each_member's_sign": {"agree": 1, "disagree": 0, "too_close_to_tell": 1}, "on_each_pair's_order": {"agree": 1, "disagree": 0}, "mean_difference": 0.1, "mean_absolute_difference_as_percent_of_the_mean_size": 222.2, "mean_absolute_difference_in_changes_between_members_as_percent_of_their_mean_size": 22.2}, "RPBE against r²SCAN+rVV10": {"on_each_member's_sign": {"agree": 1, "disagree": 0, "too_close_to_tell": 1}, "on_each_pair's_order": {"agree": 1, "disagree": 0}, "mean_difference": 1.09, "mean_absolute_difference_as_percent_of_the_mean_size": 2433.3, "mean_absolute_difference_in_changes_between_members_as_percent_of_their_mean_size": 55.6}}}, {"quantity": "the adsorption energy, in eV", "methods_and_checks": ["Plane-wave PAW DFT on slabs in the DFT code, with no zero-point terms. A learned potential proposed the structures, r²SCAN+rVV10 converged them, and any other method is a single point on those. This sort of step missed our check against measurements. Against 3 measured activation energies of hydrides' and HCl's sticking on Si(001) and Ge(001), with zero-point terms added and the lowest of our mechanisms for each, r²SCAN+rVV10 was off by 0.33 eV on average (98% of their mean size), and too low in each. On the same structures the error was 0.26 eV (77%) in HSE06-D3(BJ), 0.21 eV (62%) in rev-vdW-DF2, 0.19 eV (57%) in RPBE. An apparent activation energy of sticking is only a rough measure of the saddle's energy from the gas. RPBE has no dispersion term, so can put a state that dispersion binds, as it does a large adsorbed molecule, far too high. The methods' agreement is therefore also counted without it."], "members": [{"member": "GaAs, at two bonded surface atoms (bare Ga and bare As)", "note": "Its own record lists a doubt. Its reaction energy is for the product in which NH₂ goes to the Ga atom and N(CH₃)₂ to the As atom, and its other values are for a path on which NH₂ goes to the As atom and N(CH₃)₂ to the Ga atom.", "r²SCAN+rVV10": -1.47, "HSE06-D3(BJ)": -1.51, "rev-vdW-DF2": -1.24, "RPBE": -0.52}, {"member": "GaSb, at two bonded surface atoms (bare Ga and bare Sb)", "note": "Its own record lists a doubt.", "r²SCAN+rVV10": -1.35, "HSE06-D3(BJ)": -1.41, "rev-vdW-DF2": -1.13, "RPBE": -0.44}, {"member": "InAs, at two bonded surface atoms (bare In and bare As)", "note": "Its own record lists a doubt.", "r²SCAN+rVV10": -1.31, "HSE06-D3(BJ)": -1.33, "rev-vdW-DF2": -1.1, "RPBE": -0.45}], "agreement": {"margin": 0.03, "all methods but RPBE": {"on_each_member's_sign": {"agree": 3, "disagree": 0}, "on_each_pair's_order": {"agree": 2, "disagree": 0, "too_close_to_tell": 1}}, "all methods": {"on_each_member's_sign": {"agree": 3, "disagree": 0}, "on_each_pair's_order": {"agree": 2, "disagree": 0, "too_close_to_tell": 1}}, "HSE06-D3(BJ) against r²SCAN+rVV10": {"on_each_member's_sign": {"agree": 3, "disagree": 0}, "on_each_pair's_order": {"agree": 3, "disagree": 0}, "mean_difference": -0.04, "mean_absolute_difference_as_percent_of_the_mean_size": 2.9, "mean_absolute_difference_in_changes_between_members_as_percent_of_their_mean_size": 25.0}, "rev-vdW-DF2 against r²SCAN+rVV10": {"on_each_member's_sign": {"agree": 3, "disagree": 0}, "on_each_pair's_order": {"agree": 2, "disagree": 0, "too_close_to_tell": 1}, "mean_difference": 0.22, "mean_absolute_difference_as_percent_of_the_mean_size": 16.0, "mean_absolute_difference_in_changes_between_members_as_percent_of_their_mean_size": 12.5}, "RPBE against r²SCAN+rVV10": {"on_each_member's_sign": {"agree": 3, "disagree": 0}, "on_each_pair's_order": {"agree": 2, "disagree": 0, "too_close_to_tell": 1}, "mean_difference": 0.907, "mean_absolute_difference_as_percent_of_the_mean_size": 65.9, "mean_absolute_difference_in_changes_between_members_as_percent_of_their_mean_size": 56.2}}}, {"quantity": "the reaction energy, in eV", "methods_and_checks": ["Plane-wave PAW DFT on slabs in the DFT code, with no zero-point terms. A learned potential proposed the structures, r²SCAN+rVV10 converged them, and any other method is a single point on those. This sort of step missed our check against measurements. Against 3 measured activation energies of hydrides' and HCl's sticking on Si(001) and Ge(001), with zero-point terms added and the lowest of our mechanisms for each, r²SCAN+rVV10 was off by 0.33 eV on average (98% of their mean size), and too low in each. On the same structures the error was 0.26 eV (77%) in HSE06-D3(BJ), 0.21 eV (62%) in rev-vdW-DF2, 0.19 eV (57%) in RPBE. An apparent activation energy of sticking is only a rough measure of the saddle's energy from the gas. RPBE has no dispersion term, so can put a state that dispersion binds, as it does a large adsorbed molecule, far too high. The methods' agreement is therefore also counted without it."], "members": [{"member": "GaAs, at two bonded surface atoms (bare Ga and bare As)", "note": "Its own record lists a doubt. Its reaction energy is for the product in which NH₂ goes to the Ga atom and N(CH₃)₂ to the As atom, and its other values are for a path on which NH₂ goes to the As atom and N(CH₃)₂ to the Ga atom.", "r²SCAN+rVV10": -1.51, "HSE06-D3(BJ)": -1.53, "rev-vdW-DF2": -1.26, "RPBE": -0.47}, {"member": "GaSb, at two bonded surface atoms (bare Ga and bare Sb)", "note": "Its own record lists a doubt.", "r²SCAN+rVV10": -1.51, "HSE06-D3(BJ)": -1.46, "rev-vdW-DF2": -1.26, "RPBE": -0.33}, {"member": "InAs, at two bonded surface atoms (bare In and bare As)", "note": "Its own record lists a doubt.", "r²SCAN+rVV10": -1.13, "HSE06-D3(BJ)": -1.16, "rev-vdW-DF2": -0.94, "RPBE": -0.19}], "agreement": {"margin": 0.03, "all methods but RPBE": {"on_each_member's_sign": {"agree": 3, "disagree": 0}, "on_each_pair's_order": {"agree": 2, "disagree": 0, "too_close_to_tell": 1}}, "all methods": {"on_each_member's_sign": {"agree": 3, "disagree": 0}, "on_each_pair's_order": {"agree": 2, "disagree": 0, "too_close_to_tell": 1}}, "HSE06-D3(BJ) against r²SCAN+rVV10": {"on_each_member's_sign": {"agree": 3, "disagree": 0}, "on_each_pair's_order": {"agree": 2, "disagree": 0, "too_close_to_tell": 1}, "mean_difference": 0.0, "mean_absolute_difference_as_percent_of_the_mean_size": 2.4, "mean_absolute_difference_in_changes_between_members_as_percent_of_their_mean_size": 21.1}, "rev-vdW-DF2 against r²SCAN+rVV10": {"on_each_member's_sign": {"agree": 3, "disagree": 0}, "on_each_pair's_order": {"agree": 2, "disagree": 0, "too_close_to_tell": 1}, "mean_difference": 0.23, "mean_absolute_difference_as_percent_of_the_mean_size": 16.6, "mean_absolute_difference_in_changes_between_members_as_percent_of_their_mean_size": 15.8}, "RPBE against r²SCAN+rVV10": {"on_each_member's_sign": {"agree": 3, "disagree": 0}, "on_each_pair's_order": {"agree": 2, "disagree": 0, "too_close_to_tell": 1}, "mean_difference": 1.05, "mean_absolute_difference_as_percent_of_the_mean_size": 76.1, "mean_absolute_difference_in_changes_between_members_as_percent_of_their_mean_size": 63.2}}}]}